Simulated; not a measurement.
{"formula": "Mg2SiO4", "space_group": "P-3m1", "property": "point defect", "of": {"defect": "Mg on Si's site"}, "method": {"name": "r²SCAN supercell at one k-point, searched from several starting structures in PBEsol, corrected for its size, and set against HSE06's band edges", "program": "VASP 6.6.1, with our DFT code for the band edges and the permittivity, and pydefect 0.10.1 for the correction", "known_error": "This sort of defect wasn't checked systematically, but donors' levels deeper than 0.1 eV were 0.4 eV from measured ones on average, and anion vacancies' 0.6 eV, and localised holes were up to 0.8 eV too deep; formation energies were 0.5 eV off for Schottky and Frenkel pairs, nearly all in halides, and a like calculation of neutral oxygen vacancies was 0.8 eV off."}, "notes": ["Charges from +4 to −2 were calculated, in a supercell of 84 atoms whose images lie 9.6 Å apart. There, at one mean-value k-point, away from Γ, VASP relaxed 29 defect structures with PBEsol, and then, with r²SCAN, the best at each charge that the defect held. A relaxation stops, often at its first step in the second functional, once it is predicted to gain under 4 meV more in the first or 8 meV in the second, and that gain is counted. One that runs out of steps may have up to 50 meV left. The size correction (after Kumagai and Oba) uses a static permittivity of 6.7 to 7.9 by axis.", "Each charge's spin was chosen at a k-point that splits degenerate levels, and in PBEsol unless another came close there, so a higher one may be the true one. Only the nearest neighbours are listed, so longer bonds may be left out. HSE06 often makes so wide a gap too narrow, by a few tenths of an eV or, in the widest, by over 2 eV, so levels may lie further from one edge or both than is given, and one just inside the true gap may be missed. The edges' error also passes into the formation energies of charged states, and of those with a shallow or localised carrier.", "The remaining notes are on the crystal's structure and ground state.", "A real form can lie above another if it is made at high pressure or temperature. DFT can also misrank two forms, as r²SCAN puts rutile above anatase, and hcp Co above bcc.", "The gap in r²SCAN is typically 20 to 30% too narrow, by our tests."], "caution": "Some of these results are doubtful; see the notes after them.", "values": {"host_band_gap_eV": 6.67, "stable_charges": [0, -1, -2], "further_charges_may_be_stable": true, "transition_levels": [{"charges": "0/-1", "above_valence_band_eV": null, "below_conduction_band_eV": null}, {"charges": "-1/-2", "above_valence_band_eV": 3.14, "below_conduction_band_eV": 3.52, "kind": "hole localised at the defect"}], "formation_energy_with_fermi_level_at_valence_band_top_eV": {"0": null, "-1": 6.07, "-2": 9.21}, "formation_energy_with_fermi_level_in_mid_gap_eV": 2.55, "growth_for_these_energies": {"favours_the_defect": "most", "chemical_potentials_from_elements_at_0_K_eV": {"Mg": -4.8, "Si": -6.89}, "in_equilibrium_with": ["the phases into which the crystal would decompose, in its place", "solid Mg₁₄Si₅O₂₄", "solid MgSiO₃ from the Materials Project", "solid Mg₃₂Si₁₆O₆₃(O₂)"]}, "opposite_growth": {"chemical_potentials_from_elements_at_0_K_eV": {"Mg": -2.67, "Si": -2.63}, "in_equilibrium_with": ["the phases into which the crystal would decompose, in its place", "solid Mg₁₄Si₅O₂₄", "solid MgSiO₃ from the Materials Project", "solid Mg₃₂Si₁₆O₆₃"], "adds_to_formation_energy_eV": 2.13}, "unpaired_electrons": {"0": 2, "-1": 1, "-2": 0}, "capture_of_a_carrier": {"charge_before": -1, "captures": "electron", "zero_phonon_line_eV": 3.52, "relaxation_energy_eV": 1.29, "mean_phonon_energy_meV": 63, "huang_rhys_factor": 20.5, "classical_barrier_to_nonradiative_capture_eV": 0.98, "emission_peak_if_radiative_eV": 2.24, "emission_width_at_300_K_eV": 0.73}}, "structure": {"cell": {"a": 5.939, "c": 4.777}, "sites": [["Mg", "1a", 0, 0, 0], ["Mg", "3f", 0.5, 0, 0.5], ["Si", "2d", "1/3", "2/3", 0.073], ["O", "2d", "1/3", "2/3", 0.735], ["O", "6i", 0.1884, 0.8116, 0.2232]], "relaxed_in": "r²SCAN", "starting_structure": "a calculated one from the Materials Project"}, "ground_state": {"method": "r²SCAN", "program": "our DFT code", "energy_above_hull_meV_per_atom": 66, "magnetic_order": "none"}, "notes_on_the_results": {"notes": ["Aligned by the mean electrostatic potential, HSE06's valence-band top lies 0.87 eV below r²SCAN's, and its conduction-band bottom 0.18 eV above r²SCAN's, whose gap is 5.62 eV with the supercell's settings. Unless it is said below, a deep level stays put while those edges move, so its depth changes by that edge's shift.", "At the level (−1/−2) the hole is localised on a pair of O that were 2.94 Å apart. Its energy is taken from the orbital that it empties, in the distorted cell with that orbital filled, since r²SCAN would spread it out, and moves with the valence-band top from r²SCAN to HSE06.", "At a charge of −2, it has 4 O at 1.83 to 1.96 Å, where Si had 4 O at 1.61 to 1.65 Å. At a charge of 0, with two unpaired electrons and 86% of the atoms' spin on three O, it has 4 O at 1.79 to 1.99 Å, where Si had 4 O at 1.61 to 1.65 Å. At a charge of −1 the defect has the localised hole. It is shared by two O, which close from 2.94 to 2.73 Å and hold 51% and 41% of its orbital.", "These energies put the crystal 38 meV per atom above its competing phases of other formulas, so it is taken as level with them, which narrows the chemical potentials' range or fixes them.", "At a charge of −1 the defect can capture an electron from the conduction-band bottom, which frees 3.52 eV. The atoms then move, by 1.9 amu^½ Å in mass-weighted distance, and give 1.29 eV to phonons, so the emission peaks at 2.24 eV. Of that relaxation, 0.48 eV is the correction for the cell's size, mostly for the ions' polarisation beyond it. The motion and its forces are only those within the cell. By the forces that set off that motion, the phonons' mean energy is 63 meV, and so the Huang–Rhys factor is 21. That makes the band 0.67 eV wide at half its height in the cold, and 0.73 eV at 300 K. The two states' parabolas cross 0.98 eV up, which is the classical barrier to capture without light. Any error in HSE06's gap passes into these energies. Stiff modes rule the phonons' mean energy, so the Huang–Rhys factor is a lower bound. In our tests in GaN, this method's emission peaks were 0.15 to 0.9 eV too low.", "At a charge of +1, r²SCAN's own state would be stable. It is left out, since this method can't put a further hole's energy on the same footing as the trapped first one's, so the defect may well turn positive.", "These further numbers aren't settled. A state at a charge of +1 isn't counted, since this method can't put a further, loosely held hole on the same footing as the trapped first one. If it is counted, then by r²SCAN's own states, at +4, +2, +1, 0, −1 and −2, without the trapped one, (+1/0) lies 0.98 eV above the valence-band top.", "At a charge of 0 the second hole comes out 2.33 eV less deep than the first, but from plain r²SCAN, which tends to spread such carriers. So that charge may well lie lower, and its energy and levels aren't settled. By this method a hole also traps itself in the perfect crystal, by 0.86 eV, so no more than the rest of its depth binds it to the defect.", "These numbers aren't settled, and are only for information. With the Fermi level at the valence-band top, the formation energy came out at 5.26 eV at a charge of 0. Counted from the valence-band top, the runs put the level (0/−1) at 0.81 eV.", "O₂ is taken as no richer than at 1000 K and 1 bar, and all else is at 0 K. With the Fermi level less than 2.06 eV below the conduction-band bottom its energy is below zero, so it would form until it had pushed the Fermi level back.", "The remaining notes are on the crystal's structure and ground state.", "The crystal lies 66 meV per atom above another structure of this formula, a measured one (COD 9014297) in space group Pnma."]}, "run_times": {"this_property": ["Our DFT code, r²SCAN single point (14 atoms, 80 k-points): 6 s on 4 vCPUs (AMD EPYC).", "Our DFT code, HSE06 single point (14 atoms, 48 k-points): 13 s on 16 vCPUs (AMD EPYC).", "Our DFT code, r²SCAN single point with band energies (14 atoms, 150 k-points, bands at 4 k-points): 9 s on 4 vCPUs (AMD EPYC).", "Our DFT code, r²SCAN DFPT Γ-point phonons, permittivity and Born charges with their ground state (14 atoms, 80 k-points, further k-points of its own for the field's response): 19 s on 16 vCPUs (AMD EPYC).", "pydefect, finite-size charge corrections, 33 runs: 2 to 4 s each on 4 vCPUs, summing to 1.7 min.", "Its runs, timed or not, include those on the perfect crystal, and any on an element, but not those behind its hull of competing phases."]}}